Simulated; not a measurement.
{"formula": "Ga2GeO4F2", "space_group": "Pnma", "property": "electronic permittivity and Born charges", "method": {"name": "HSE06 perturbation theory, with the ions held, on the structure from r²SCAN", "program": "dft", "known_error": "In our tests of HSE06 on 19 crystals without moments, the electronic permittivity was typically 2% from the measured one, and at worst 35% too low."}, "notes": ["The indices and the reflectance, at normal incidence, hold well below the gap and above the vibrations, and the polarisability is by Clausius and Mossotti's relation. A single permittivity is a mean over directions, and the single index and the reflectance follow from the mean electronic permittivity. The principal indices are listed lowest first, and the birefringence is their spread.", "Tensors have x along a and y in the plane of a and b, and a Born tensor is that of the atom at its site's listed position, with a row for each direction of the field. An element's sites are numbered in the structure's order.", "The structure's stability wasn't tested in HSE06.", "The remaining notes are on the crystal's structure and ground state.", "The gap in r²SCAN is typically 20 to 30% too narrow, by our tests."], "structure": {"cell": {"a": 9.227, "b": 8.778, "c": 4.855}, "sites": [["Ga", "8d", 0.1292, 0.0833, 0.0976], ["Ge", "4c", 0.4383, 0.25, 0.898], ["O", "4c", 0.0289, 0.25, 0.2835], ["O", "4c", 0.2493, 0.25, 0.9553], ["O", "8d", 0.0084, 0.5866, 0.2131], ["F", "8d", 0.25, 0.5611, 0.9136]], "relaxed_in": "r²SCAN", "starting_structure": "a guess, made by putting other elements into another crystal's structure, and relaxing or resizing it with learned potentials"}, "values": {"electronic_permittivity": 3.02, "refractive_index": 1.74, "principal_refractive_indices": [1.725, 1.737, 1.749], "birefringence": 0.025, "reflectance_below_the_gap": 0.072, "electronic_polarisability_Å3_per_formula_unit": 9.43, "electronic_permittivity_tensor": [[3.02, 0, 0], [0, 3.06, 0], [0, 0, 2.97]], "born_charges_e": [{"site": "Ga", "mean": 3.32, "tensor": [[3.33, 0.13, 0.07], [0.07, 3.44, -0.24], [-0.1, 0.23, 3.2]]}, {"site": "Ge", "mean": 3.48, "tensor": [[3.52, 0, 0.14], [0, 3.31, 0], [-0.18, 0, 3.61]]}, {"site": "O1", "mean": -1.95, "tensor": [[-1.68, 0, 0.77], [0, -1.87, 0], [0.8, 0, -2.31]]}, {"site": "O2", "mean": -1.9, "tensor": [[-2.7, 0, 0.46], [0, -1.7, 0], [0.52, 0, -1.3]]}, {"site": "O3", "mean": -1.92, "tensor": [[-1.61, 0.09, -0.37], [0.08, -2.23, -0.61], [-0.38, -0.54, -1.92]]}, {"site": "F", "mean": -1.21, "tensor": [[-1.28, -0.23, 0.46], [-0.23, -1.09, 0.26], [0.43, 0.23, -1.27]]}]}, "ground_state": {"method": "r²SCAN", "program": "dft", "energy_above_hull_meV_per_atom": 0, "magnetic_order": "none"}, "run_times": {"this_property": ["HSE06 single point (36 atoms, 12 k-points): 18 s on 16 vCPUs (AMD EPYC).", "HSE06 DFPT permittivity and Born charges with their ground state (36 atoms, 12 k-points, further k-points of its own for the field's response): 4.6 min on 16 vCPUs (Intel Xeon).", "Together these used 78 vCPU-minutes."]}}